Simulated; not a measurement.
{"formula": "Zr6FeZn", "space_group": "C2/m", "property": "altermagnetism and spin splitting", "method": {"name": "r²SCAN", "program": "dft", "known_error": "Its classing of a given order agreed with a second analysis for all 137 antiferromagnets in our tests, so it is as sure as the calculated order and structure."}, "notes": ["The remaining notes are on the crystal's structure and ground state.", "r²SCAN puts the magnetic metals Cr, Fe and Co too low in energy beside many of their compounds, so one that has been made can seem unstable, most of all where that element is among its competing phases.", "r²SCAN can give a metal moments that are too large, or that the real one lacks, and can choose the wrong order."], "values": {"is_altermagnet": false, "largest_spin_moment_within_a_sphere_μB": 1.21}, "structure": {"cell": {"a": 5.982, "b": 9.398, "c": 5.907, "beta": 101.23}, "sites": [["Zr", "4i", 0.2597, 0, 0.3806], ["Zr", "8j", 0.1543, 0.1998, 0.756], ["Fe", "2a", 0, 0, 0], ["Zn", "2b", 0, 0.5, 0]], "relaxed_in": "r²SCAN", "starting_structure": "a calculated one from the Alexandria database"}, "ground_state": {"method": "r²SCAN", "program": "dft", "energy_above_hull_meV_per_atom": 113, "magnetic_order": "antiferromagnetic"}, "notes_on_the_results": {"notes": ["In the calculated order, spins are opposed in half of the Fe–Fe pairs at 5.57 Å and in none at 5.91 Å. The real crystal's pattern can be another.", "It isn't an altermagnet, since a translation takes one spin's atoms to the other's, which makes the two spins' bands the same at every k-point. None of the orders that were searched is one."]}}